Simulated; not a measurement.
{"formula": "Ce(BH4)3", "space_group": "Fm-3c", "property": "magnetic ground state among collinear orders", "method": {"name": "r²SCAN", "program": "dft", "known_error": "On compounds of Ce, Yb and the actinides in our tests, it told rightly whether a magnet has a net moment or is an antiferromagnet in 29 of 41, and gave moments to 30 of 43 that have no magnetic order. Its competing phases and elements may have used any of our builds. Put on one zero, their energies agreed within 0.13 meV per atom in nine of ten, but about one magnetic run in fifty ended in another state."}, "notes": ["The moments are spins alone, and a site's is that within a sphere whose radius is about 0.4 of its atom's shortest bond.", "r²SCAN leaves the 4f electron of trivalent Ce at the Fermi level, which can make an insulator a metal. A partly filled 4f shell has several states in r²SCAN, and a calculation can end in one that is up to 0.1 eV per atom above the lowest.", "The moment on Ce is the spin alone, without the orbital moment, which opposes the spin and is usually larger."], "caution": "Some of these results are doubtful; see the notes after them.", "structure": {"cell": {"a": 11.532}, "sites": [["Ce", "8b", 0, 0, 0], ["B", "24c", 0.25, 0, 0], ["H", "96i", 0, 0.0884, 0.1911]], "relaxed_in": "r²SCAN", "starting_structure": "a calculated one from the Open Quantum Materials Database"}, "values": {"magnetic_order": "antiferromagnetic", "kind_of_order_is_decided_in_this_method": false, "net_moment_μB_per_formula_unit": 0.0, "site_moments_μB": {"Ce": [0.96, -0.96]}, "list_of_orders": [{"order": "the ground state's order (spins opposed in all of the Ce–Ce pairs at 5.77 Å)", "energy_meV_per_magnetic_atom": -0.3}, {"order": "spins opposed in 2/3 of the Ce–Ce pairs at 5.77 Å", "energy_meV_per_magnetic_atom": -0.2}, {"order": "spins opposed in half of the Ce–Ce pairs at 5.77 Å", "energy_meV_per_magnetic_atom": -0.1}, {"order": "spins opposed in 1/3 of the Ce–Ce pairs at 5.77 Å", "energy_meV_per_magnetic_atom": -0.1}, {"order": "parallel spins", "energy_meV_per_magnetic_atom": 0}]}, "ground_state": {"method": "r²SCAN", "program": "dft", "energy_above_hull_meV_per_atom": 0}, "notes_on_the_results": {"notes": ["By their coarse meshes of k-points, the list's energies can be several meV off.", "The lowest orders that were compared lie within 1 meV per magnetic atom of each other, so in this method the crystal would order only below about 10 K, if at all, unless other pairs of spins couple more strongly.", "The magnetic order is undecided, since the lowest states are too close to rank with confidence. One of them has a net moment of 1.0 μB per formula unit, and the values are for another. Spins are opposed in all of the Ce–Ce pairs at 5.77 Å and in none at 8.15 Å. The spins form alternating (111) layers, 3.3 Å apart.", "This is the lowest state found from six collinear starts. The list's distances and energies, per Ce, are from rougher runs with fewer k-points, on the structure relaxed from parallel spins. With the full k-points, and relaxed only where that promised a gain, this state lies 0.3 meV per Ce below parallel spins. Relaxing this order promised next to no gain, so its structure is the one to which the parallel start relaxed. The gap depends on the order: in r²SCAN and on the same k-points, another state, with a net moment of 1.0 μB per formula unit, has a gap that is 0.06 eV narrower. The list leaves out the state without moments, which lies at +731.", "Beside the open 4f shell of trivalent Ce, the gap in r²SCAN usually opens at the 4f levels, and one of this size was typically a third of HSE06's in our tests.", "The search for the ground state has two passes, and its times and messages cover both. That descent is used where it ends clearly lower. The competing phases had no such descent, so a magnetic one may have a lower state too, which would raise the crystal against it. Other runs, those with parallel spins too, may have ended in higher fillings of the orbitals with no warning, so the differences between the magnetic orders can be off either way.", "The filling of the orbitals can lower the symmetry, and so split sites and k-points that would be equivalent. The space group, polarity and names of k-points here are those of the structure with any slight distortion averaged out."]}}